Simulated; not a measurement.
{"formula": "Na2S2O3", "space_group": "P2_1/c", "property": "point defect", "of": {"defect": "O vacancy", "site": ["O", "4e", 0.1634, 0.7041, 0.1163]}, "method": {"name": "r²SCAN supercell at one k-point, searched from several starting structures in PBEsol, corrected for its size, and set against HSE06's band edges", "program": "VASP 6.6.1, with our DFT code for the band edges and the permittivity, and pydefect 0.10.1 for the correction", "known_error": "Seven anion vacancies' levels were 0.6 eV from measured ones on average; formation energies were 0.5 eV off for Schottky and Frenkel pairs, nearly all in halides, and a like calculation of neutral oxygen vacancies was 0.8 eV off."}, "notes": ["Charges from +2 to −2 were calculated, in a supercell of 56 atoms whose images lie 10.0 Å apart. There, at one mean-value k-point, away from Γ, VASP relaxed nine defect structures with PBEsol, and then, with r²SCAN, the best at each charge that the defect held. A relaxation stops, often at its first step in the second functional, once it is predicted to gain under 4 meV more in the first or 8 meV in the second, and that gain is counted. One that runs out of steps may have up to 50 meV left. The size correction (after Kumagai and Oba) uses a static permittivity of 5.3 to 6.7 by axis. Of three sites it is on the one that is lowest at a charge of 0, by 0.03 and 0.07 eV in PBEsol. Its other charges were started only there, and on another site its levels may differ.", "The remaining notes are on the crystal's structure and ground state.", "The gap in r²SCAN is typically 20 to 30% too narrow, by our tests."], "caution": "Some of these results are doubtful; see the notes after them.", "values": {"stable_charges": null, "transition_levels": null, "formation_energy_with_fermi_level_at_valence_band_top_eV": null, "formation_energy_with_fermi_level_in_mid_gap_eV": null}, "structure": {"cell": {"a": 8.48, "b": 8.077, "c": 6.4, "beta": 96.81}, "sites": [["Na", "4e", 0.0464, 0.1967, 0.1236], ["Na", "4e", 0.4177, 0.6261, 0.7046], ["S", "4e", 0.2331, 0.5479, 0.2044], ["S", "4e", 0.2883, 0.1047, 0.4753], ["O", "4e", 0.1182, 0.0372, 0.824], ["O", "4e", 0.1634, 0.7041, 0.1163], ["O", "4e", 0.3834, 0.5857, 0.3394]], "relaxed_in": "r²SCAN", "starting_structure": "a measured one from the Crystallography Open Database"}, "ground_state": {"method": "r²SCAN", "program": "our DFT code", "energy_above_hull_meV_per_atom": 44, "magnetic_order": "none"}, "notes_on_the_results": {"notes": ["The band edges are HSE06's, by our DFT code, 5.7 eV apart. Aligned by the mean electrostatic potential, HSE06's valence-band top lies 0.55 eV below r²SCAN's, and its conduction-band bottom 0.29 eV above r²SCAN's, whose gap is 4.84 eV with the supercell's settings. Unless it is said below, a deep level stays put while those edges move, so its depth changes by that edge's shift.", "The defect's levels aren't settled, since at a charge of +2 and −2 the whole cell rearranged. Started from the same rearrangement, the perfect supercell gains nothing that matters in PBEsol, so the rearrangement is the defect's own, and reaches too far for this cell.", "The study goes on without counting those runs of the defect, so none of the numbers below is settled. That leaves no calculated state at a charge of +2 and −2, though one there may be stable. It may lie far lower, so any formation energy below may be far too high, and any charge beyond those that were calculated is a guess. As the Fermi level rises through the gap, the defect's charge goes from +1 to 0, then −1. (+1/0) lies 0.79 eV above the valence-band top and 4.89 eV below the conduction-band bottom. (0/−1) lies 4.35 eV above the valence-band top and 1.34 eV below the conduction-band bottom.", "At a charge of 0, its nearest S (at first 1.48 Å away) moves about 0.2 Å inwards. At a charge of −1, with one unpaired electron and 75% of the atoms' spin on two S, its nearest S (at first 1.48 Å away) moves about 0.2 Å inwards. At a charge of +1, with one unpaired electron and 97% of the atoms' spin on two S and two O, its nearest S (at first 1.48 Å away) moves about 0.1 Å outwards.", "Formation energy, not settled: 0.48 eV with the Fermi level in mid-gap (−0.31 eV at the valence-band top and −0.86 eV at the conduction-band bottom), under the conditions of growth that favour the defect most, with a chemical potential, counted from the element at 0 K, of −2.39 eV for O, in equilibrium with solid Na₂S₅ from the Materials Project, solid Na₂SO₄ from the Materials Project and solid NaS₂ from the Materials Project. Under the conditions that favour it least, it costs 0.01 eV more. Where the energy is below zero, the defect would form until it had moved the Fermi level. These energies put the crystal 44 meV per atom above its competing phases of other formulas, so it is taken as level with them, which narrows the chemical potentials' range or fixes them.", "At a charge of −1 the defect can capture a hole from the valence-band top, which frees 4.35 eV. Its luminescence isn't settled, since its levels aren't, so these numbers are only for information. The atoms then move, by 4.5 amu^½ Å in mass-weighted distance, and give 2.25 eV to phonons, so the emission peaks at 2.10 eV. Of that relaxation, 0.22 eV is the correction for the cell's size, mostly for the ions' polarisation beyond it. The motion and its forces are only those within the cell. By the forces that set off that motion, the phonons' mean energy is 36 meV, and so the Huang–Rhys factor is 63. That makes the band 0.67 eV wide at half its height in the cold, and 0.86 eV at 300 K. The two states' parabolas cross 0.49 eV up, which is the classical barrier to capture without light. Any error in HSE06's gap passes into these energies.", "At a charge of +2 and −2 at least one starting structure didn't settle, or rearranged the whole cell, and is left out.", "These further numbers aren't settled. States at a charge of +2 and −2 aren't counted, since the whole cell rearranged. If they are counted, then by r²SCAN's own states, at +2, +1, 0, −1 and −2, (+2/+1) lies 0.59 eV above the valence-band top, and (0/−2) lies 1.36 eV below the conduction-band bottom."]}, "run_times": {"this_property": ["Our DFT code, r²SCAN single point (28 atoms, 24 k-points): 21 s on 4 vCPUs (Intel Xeon).", "Our DFT code, HSE06 single point with band energies (28 atoms, 12 k-points, bands at 2 k-points): 82 s on 16 vCPUs (Intel Xeon).", "Our DFT code, r²SCAN single point with band energies (28 atoms, 54 k-points, bands at 4 k-points): 9 s on 16 vCPUs (Intel Xeon).", "Our DFT code, r²SCAN DFPT Γ-point phonons, permittivity and Born charges with their ground state (28 atoms, 24 k-points, further k-points of its own for the field's response): 1.9 min on 16 vCPUs (Intel Xeon).", "pydefect, finite-size charge corrections, 11 runs: 2 to 4 s each on 4 vCPUs (Intel Xeon), summing to 28 s.", "Its runs, timed or not, include those on the perfect crystal, and any on an element, but not those behind its hull of competing phases."]}}